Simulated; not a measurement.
{"fragment": "O3", "formula": "O3", "covered_by": "(EtCp)*, 3 in the cell, or 1.7 a nm²", "abbreviations": {"EtCp": "ethylcyclopentadienyl, C7H9"}, "face": "Rh(211)", "about": "Part of a network of reactions for the thermal atomic layer deposition of Rh on itself. The slab was cut from the crystal at rev-vdW-DF2's lattice (a = 3.811 Å), and is 8.4 Å thick, with its lowest 50% of atoms held. It has (111) terraces three atoms wide, between (100) steps. In rev-vdW-DF2's tests of this slab with Cl, CO and an adatom, a finer k-mesh than the energies' moved an energy of adsorption by up to 0.02 eV (1.3%), a wider cell (where the site was the same) by 0.006 eV (0.4%), and more held layers by 0.03 eV (1.7%), where the percentages are of those energies' mean size. The clean slab has no moment in rev-vdW-DF2, but r²SCAN+rVV10 has a magnetic state that is 2 meV an atom lower, which isn't used.", "method": "Plane-wave PAW DFT in our DFT code. rev-vdW-DF2 made the structures and vibrations, from starts that learned potentials proposed, and r²SCAN+rVV10, optB88-vdW and RPBE are single points on those structures. optB88-vdW is close kin to rev-vdW-DF2, so their agreement shows little. RPBE has no dispersion, so it binds large fragments too weakly, to the slab and to each other. A star marks what is adsorbed. Energies are electronic, with no zero-point energy unless they say so. PET-MAD ran with D3 dispersion. The slab is Rh120, with its lowest 60 atoms held, in a cell of 1.78 nm² by 25 Å, with a dipole correction. Its k-mesh is 2×2 shifted for structures and 2×2 shifted for energies, which are extrapolated from a Gaussian smearing of 0.2 eV. Each energy had a search for lower electronic states. rev-vdW-DF2's also tested for a magnet, and the other methods have spin only where it found one. In a bond or a structure the slab's atoms are marked (s) and the layer's (l), and z is from the slab's highest atom under the layer alone. Atoms count as bonded within 1.22 times the sum of their covalent radii plus 0.1 Å, and hollows of different stacking aren't told apart. Wavenumbers are with the slab held still, so by the reduced mass the stretch of a bond to one of its atoms is too low, by up to about half where that atom is much the lighter. The layer is held still too, so the stretch of a heavy atom's bond to one of its light atoms can be several times too low. The layer's copies are spectators, and whatever the equation names is added to them. Every structure has that same count, which stay whole on the slab but are arranged anew, and its energy is taken against the layer alone, as its own search arranged it, which needn't be the lowest way. What is added can squeeze the spectators into the rest of a small cell, which can cost more than on a wide face at this coverage. Only a metal atom that is added, bare or in a complex, may bond to spectators, and not if one of its ligands is their like. Any other bond to one counts as another species, and so as another step. Whether such a layer would form, or last at a process's temperature, isn't tested here.", "the_layer_alone_in_rev-vdW-DF2": {"copies_by_their_bonds": {"C to 1 Rh (×5)": 3}}, "known_errors": ["Against 9 binding energies of H, O and small molecules on Ru, Rh and Ir, derived from measurements, the mean absolute error was 0.33 eV (29% of the mean size) in rev-vdW-DF2, 0.49 (43%) in r²SCAN+rVV10, 0.33 (29%) in optB88-vdW and 0.29 (25%) in RPBE. In rev-vdW-DF2, all of them were too strong. RPBE's error is mostly that of NH₃ and two alkanes, which it binds too weakly or not at all. In rev-vdW-DF2, 7 differences between them of over 0.2 eV (0.61 on average) were 25% off, and 100% had the right sign. So rev-vdW-DF2 missed our pass mark (0.2 eV and 25%, with differences under 50% off and 85% right in sign). Trends between faces are barely tested. No measured case had a halogen, a precursor or a large ligand, or was on Mo or a compound.", "That check is of clean faces. Among spectators only two values were checked, water's binding among O on Ru and CO's barrier to burning among O on Rh (with 0.44 of a layer, against the measured 0.5), and the mean absolute error was 0.18 eV (20% of the mean size) in rev-vdW-DF2, 0.33 (37%) in r²SCAN+rVV10, 0.18 (21%) in optB88-vdW and 0.27 (30%) in RPBE. These are too few for a pass.", "A lower arrangement may exist. A fragment that is no step's reactant has seldom had such a start.", "Of 161 random states and tops on covered faces, a search twice as long from another seed found one lower by over 0.1 eV for 29 (18%), by 1.12 eV at most, and only a higher one for 25. It found one for 1 of the 2 that had none.", "In 14 random cases with no spin in the narrower cells, VASP's r²SCAN+rVV10 gave the saddles' heights over their two ends within 0.008 eV of this program's on average (1.0% of their mean size), and 0.04 eV at worst."], "search": "The learned potential PET-MAD relaxed 56 starts, and then 32 changes to the lowest. The starts brought the free molecule down onto the layer or into a hole in it, or took its poses from the clean face, so a lower form may lie behind a barrier. Some were set aside, as it broke up (37 starts). Another learned potential relaxed the lowest again. DFT relaxed 5 of the proposed structures.", "reaction": "O3(g) → O3*", "its_energy_eV": {"covered": {"rev-vdW-DF2": -0.83, "r²SCAN+rVV10": -0.85, "optB88-vdW": -0.94, "RPBE": -0.49, "range": "0.45 eV, 58% of their mean size (0.11 eV without RPBE)", "signs": "agree"}, "clean": {"rev-vdW-DF2": -3.05, "r²SCAN+rVV10": -3.37, "optB88-vdW": -3.12, "RPBE": -2.37}}, "entrance": "PET-MAD pressed the molecule through the layer onto the slab and lifted it off in several ways, and DFT relaxed only the highest point of the lowest one or two, with the height of its centre held and springs that keep its bonds from stretching far, which can raise it. A point whose layer then moved by over 0.8 Å is passed over, so the easiest way in may be lower. It lay 5.3 Å from the slab, and at -0.59 eV against the free molecule in rev-vdW-DF2. So no clear barrier over the gas was seen, but the potential may hide one further in. The layer moved by up to 0.4 Å in that relaxation, so a point further in may lie higher.", "in_rev-vdW-DF2": {"bonded": "it lies clear of the slab", "bonded_on_the_clean_face": "O to 1 Rh (×2)", "bonds_to_the_slab_Å": "none, and the nearest contact is 4.97 Å", "own_bonds_Å": {"O1–O2": 1.32, "O2–O3": 1.31}, "bader_charge_e": -0.48, "bader_charges_e": {"O1": -0.32, "O2": 0.12, "O3": -0.28}, "work_function_eV": {"the_layer_alone": 3.95, "with_it": 4.74}, "moment_of_the_cell_μB": 0.5, "wavenumbers_cm-1": "29 34 51 68 91 99 644 918 1035", "to_the_nearest_spectators_Å": ["O1–H(l) 2.33", "O1–H(l) 2.66", "O3–C(l) 3.01"], "structure_Å": "O1 0.00 0.00 4.15; O2 0.66 -0.78 4.99; O3 0.93 -1.99 4.55; H(l) 0.68 0.93 2.12; H(l) -2.52 0.49 3.46; C(l) 2.10 -1.32 1.86"}, "notes": ["Some of the clean face's values are from a cell of another width.", "O3* is bound differently on the clean face (O to 1 Rh (×2)), so the two faces' values are of unlike states."], "doubts": ["Some of these results are doubtful; see the notes after them."], "notes_on_the_results": {"doubts": ["O3* has a moment, but r²SCAN+rVV10 would make the whole slab a magnet. So that method ran without spin, and its energy includes rev-vdW-DF2's change with spin, of -0.05 eV.", "O3* has no bond to the surface, but a Bader charge of -0.48 e in rev-vdW-DF2. The energy of such a transfer of charge depends on the cell's area, and these functionals tend to overstate it.", "In rev-vdW-DF2 4 of 5 starts of O3* didn't stay as they were. The lowest of those became O2* + O*, 4.35 eV below the given state, which may be short-lived.", "On PET-MAD 37 of 56 starts of O3* broke up, so it may split where it reaches the slab, as most of those starts put it in a ready hole in the layer. Its state is only the lowest that stayed whole.", "In rev-vdW-DF2 3 of 5 starts of O3* on the clean face didn't stay as they were. The lowest of those became O2* + O*, 2.14 eV below the given state, which may be short-lived.", "On PET-MAD 97 of 112 starts of O3* on the clean face broke up, so it may split as it lands. Its state is only the lowest that stayed whole."]}, "run_times": ["a search for a fragment's layers with the learned potential PET-MAD (280 atoms): 9,642 s on 16 vCPUs (AMD EPYC).", "anneals by molecular dynamics, and relaxations with a learned potential, and not DFT (168 atoms): 119 s on one shared H100.", "relaxations with a learned potential, and not DFT, 2 runs (168 to 171 atoms): 2 s each on one shared H100.", "rev-vdW-DF2 relaxation of a slab in our DFT code, 9 runs (168 to 171 atoms): 383 to 1,728 s each on 16 vCPUs (AMD EPYC, Intel Xeon).", "rev-vdW-DF2 single point on a slab in our DFT code, with a search for lower electronic states, 9 runs (168 to 171 atoms): 90 to 1,055 s each on 16 vCPUs (AMD EPYC, Intel Xeon).", "a search for a fragment's poses with the learned potential PET-MAD (123 atoms): 1,705 s on 16 vCPUs (Intel Xeon).", "a search for a fragment's poses among spectators with the learned potential PET-MAD (171 atoms): 2,161 s on 16 vCPUs (AMD EPYC).", "r²SCAN+rVV10 single point on a slab in our DFT code, with a search for lower electronic states, 4 runs (168 to 171 atoms): 346 to 410 s each on 16 vCPUs (AMD EPYC, Intel Xeon).", "optB88-vdW single point on a slab in our DFT code, with a search for lower electronic states, 4 runs (168 to 171 atoms): 128 to 450 s each on 16 vCPUs (AMD EPYC, Intel Xeon).", "RPBE single point on a slab in our DFT code, with a search for lower electronic states, 4 runs (168 to 171 atoms): 89 to 478 s each on 16 vCPUs (AMD EPYC, Intel Xeon).", "rev-vdW-DF2 relaxation with a molecule's height held in our DFT code, with the learned potential PET-MAD choosing the steps, 2 runs (171 atoms): 252 to 2,416 s each on 16 vCPUs (AMD EPYC, Intel Xeon).", "rev-vdW-DF2 force constants of an adsorbate by finite differences in our DFT code (171 atoms): 824 s on 16 vCPUs (AMD EPYC)."]}